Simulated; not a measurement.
{"formula": "Cd5(BO3)3F", "space_group": "Cm", "property": "Raman spectrum", "method": {"name": "harmonic modes at Γ, from force constants, Born charges and Raman tensors by perturbation theory in r²SCAN, with Placzek's formula for a powder's areas at 532 nm and 300 K, off resonance", "program": "The DFT code, with our own scripts for the modes, their symmetries and their areas", "known_error": "In our tests on 40 insulators, half of 110 measured Raman lines were met within 1.4%, and nine in ten within 7%; the line of largest area was the one that is measured strongest in 8 of 10 crystals (whose spectra we took from memory), and no efficiency was set against a measured one."}, "notes": ["Strongest means of largest area. Widths aren't calculated, and a narrow line may stand taller.", "Only a few kinds of bond are examined in naming a mode's motion, so it may also stretch others.", "Stability away from Γ wasn't calculated.", "The remaining notes are on the crystal's structure and ground state.", "The gap of an oxide of Zn, Cd, In or tetravalent Sn in r²SCAN is often half the real one."], "caution": "Some of these results are doubtful; see the notes after them.", "structure": {"cell": {"a": 8.039, "b": 15.888, "c": 3.431, "beta": 99.59}, "sites": [["Cd", "2a", 0, 0, 0], ["Cd", "4b", 0.1076, 0.3813, 0.2874], ["Cd", "4b", 0.2296, 0.1765, 0.6274], ["B", "2a", 0.3512, 0, 0.6775], ["B", "4b", 0.4106, 0.3032, 0.0453], ["O", "2a", 0.1794, 0, 0.5796], ["O", "4b", 0.0497, 0.1448, 0.0613], ["O", "4b", 0.2552, 0.3263, 0.8391], ["O", "4b", 0.4215, 0.2273, 0.2394], ["O", "4b", 0.4373, 0.0753, 0.7259], ["F", "2a", 0.7947, 0, 0.395]], "relaxed_in": "r²SCAN", "starting_structure": "a measured one from the Crystallography Open Database"}, "values": {"lines_allowed_by_symmetry": 51, "strongest_line_cm-1": 151, "strongest_line_percent_of_area": 18, "strongest_line_efficiency_1e-9_per_cm_per_sr": 36, "total_efficiency_1e-9_per_cm_per_sr": 210, "lines": [{"frequency_cm-1": 49, "symmetry": "A″", "area_percent_of_strongest": null, "kinetic_energy_and_motion": "Cd 64%, O 34%"}, {"frequency_cm-1": 55, "symmetry": "A′", "area_percent_of_strongest": 38, "kinetic_energy_and_motion": "Cd 74%, O 25%"}, {"frequency_cm-1": 59, "symmetry": "A″", "area_percent_of_strongest": 12, "kinetic_energy_and_motion": "Cd 69%, O 30%"}, {"frequency_cm-1": 75, "symmetry": "A″", "area_percent_of_strongest": 5, "kinetic_energy_and_motion": "Cd 76%, O 23%"}, {"frequency_cm-1": 79, "symmetry": "A′", "area_percent_of_strongest": 4, "kinetic_energy_and_motion": "Cd 88%"}, {"frequency_cm-1": 84, "symmetry": "A″", "area_percent_of_strongest": 3, "kinetic_energy_and_motion": "Cd 91%"}, {"frequency_cm-1": 87, "symmetry": "A′", "area_percent_of_strongest": 13, "kinetic_energy_and_motion": "Cd 86%"}, {"frequency_cm-1": 114, "symmetry": "A′", "area_percent_of_strongest": 5, "kinetic_energy_and_motion": "Cd 85%"}, {"frequency_cm-1": 121, "symmetry": "A′", "area_percent_of_strongest": 9, "kinetic_energy_and_motion": "Cd 65%, O 32%"}, {"frequency_cm-1": 123, "symmetry": "A″", "area_percent_of_strongest": 8, "kinetic_energy_and_motion": "Cd 94%"}, {"frequency_cm-1": 133, "symmetry": "A″", "area_percent_of_strongest": 2, "kinetic_energy_and_motion": "O 57%, Cd 39%; stretches Cd–O"}, {"frequency_cm-1": 150, "symmetry": "A″", "area_percent_of_strongest": 38, "kinetic_energy_and_motion": "O 49%, Cd 46%"}, {"frequency_cm-1": 151, "symmetry": "A′", "area_percent_of_strongest": 100, "kinetic_energy_and_motion": "Cd 69%, O 17%"}, {"frequency_cm-1": 167, "symmetry": "A′", "area_percent_of_strongest": 28, "kinetic_energy_and_motion": "F 79%; stretches Cd–F"}, {"frequency_cm-1": 178, "symmetry": "A″", "area_percent_of_strongest": 12, "kinetic_energy_and_motion": "Cd 71%, O 24%"}, {"frequency_cm-1": 186, "symmetry": "A′", "area_percent_of_strongest": 25, "kinetic_energy_and_motion": "Cd 58%, O 39%"}, {"frequency_cm-1": 192, "symmetry": "A″", "area_percent_of_strongest": 11, "kinetic_energy_and_motion": "O 61%, F 19%; stretches Cd–O"}, {"frequency_cm-1": 197, "symmetry": "A′", "area_percent_of_strongest": 52, "kinetic_energy_and_motion": "O 66%, Cd 24%; stretches Cd–O"}, {"frequency_cm-1": 212, "symmetry": "A″", "area_percent_of_strongest": 12, "kinetic_energy_and_motion": "O 51%, F 27%, Cd 15%; stretches Cd–O"}, {"frequency_cm-1": 220, "symmetry": "A′", "area_percent_of_strongest": 29, "kinetic_energy_and_motion": "O 76%; shifts BO₃ groups"}, {"frequency_cm-1": 242, "symmetry": "A′", "area_percent_of_strongest": 10, "kinetic_energy_and_motion": "O 51%, F 21%, Cd 17%; stretches Cd–O"}, {"frequency_cm-1": 250, "symmetry": "A″", "area_percent_of_strongest": 11, "kinetic_energy_and_motion": "O 85%; turns BO₃ groups"}, {"frequency_cm-1": 253, "symmetry": "A′", "area_percent_of_strongest": 6, "kinetic_energy_and_motion": "O 47%, F 25%, Cd 20%; stretches Cd–O and Cd–F"}, {"frequency_cm-1": 258, "symmetry": "A′", "area_percent_of_strongest": 12, "kinetic_energy_and_motion": "O 73%; stretches Cd–O"}, {"frequency_cm-1": 260, "symmetry": "A″", "area_percent_of_strongest": 11, "kinetic_energy_and_motion": "O 58%, F 28%"}, {"frequency_cm-1": 274, "symmetry": "A′", "area_percent_of_strongest": 11, "kinetic_energy_and_motion": "O 76%, B 17%; shifts BO₃ groups"}, {"frequency_cm-1": 289, "symmetry": "A″", "area_percent_of_strongest": 3, "kinetic_energy_and_motion": "O 88%; turns BO₃ groups"}, {"frequency_cm-1": 295, "symmetry": "A″", "area_percent_of_strongest": 1, "kinetic_energy_and_motion": "O 80%; shifts BO₃ groups"}, {"frequency_cm-1": 304, "symmetry": "A″", "area_percent_of_strongest": 2, "kinetic_energy_and_motion": "O 79%; stretches Cd–O"}, {"frequency_cm-1": 316, "symmetry": "A′", "area_percent_of_strongest": 6, "kinetic_energy_and_motion": "O 58%, F 29%; stretches Cd–O and Cd–F"}, {"frequency_cm-1": 330, "symmetry": "A′", "area_percent_of_strongest": 6, "kinetic_energy_and_motion": "O 79%; turns BO₃ groups"}, {"frequency_cm-1": 331, "symmetry": "A″", "area_percent_of_strongest": 4, "kinetic_energy_and_motion": "O 79%; stretches Cd–O"}, {"frequency_cm-1": 343, "symmetry": "A′", "area_percent_of_strongest": 5, "kinetic_energy_and_motion": "O 89%; turns BO₃ groups"}, {"frequency_cm-1": 577, "symmetry": "A″", "area_percent_of_strongest": 1, "kinetic_energy_and_motion": "O 90%; bends BO₃ groups"}, {"frequency_cm-1": 581, "symmetry": "A′", "area_percent_of_strongest": 5, "kinetic_energy_and_motion": "O 91%; bends BO₃ groups"}, {"frequency_cm-1": 585, "symmetry": "A″", "area_percent_of_strongest": 2, "kinetic_energy_and_motion": "O 88%; bends BO₃ groups"}, {"frequency_cm-1": 597, "symmetry": "A′", "area_percent_of_strongest": 1, "kinetic_energy_and_motion": "O 87%; bends BO₃ groups"}, {"frequency_cm-1": 607, "symmetry": "A′", "area_percent_of_strongest": 4, "kinetic_energy_and_motion": "O 91%; bends BO₃ groups"}, {"frequency_cm-1": 608, "symmetry": "A″", "area_percent_of_strongest": 6, "kinetic_energy_and_motion": "O 90%; bends BO₃ groups"}, {"frequency_cm-1": 712, "symmetry": "A′", "area_percent_of_strongest": "<1", "kinetic_energy_and_motion": "B 78%, O 22%; bends BO₃ groups"}, {"frequency_cm-1": 713, "symmetry": "A″", "area_percent_of_strongest": "<1", "kinetic_energy_and_motion": "B 77%, O 23%; bends BO₃ groups"}, {"frequency_cm-1": 722, "symmetry": "A′", "area_percent_of_strongest": "<1", "kinetic_energy_and_motion": "B 76%, O 24%; bends BO₃ groups"}, {"frequency_cm-1": 934, "symmetry": "A″", "area_percent_of_strongest": "<1", "kinetic_energy_and_motion": "O 100%; stretches B–O symmetrically"}, {"frequency_cm-1": 936, "symmetry": "A′", "area_percent_of_strongest": 13, "kinetic_energy_and_motion": "O 99%; stretches B–O symmetrically"}, {"frequency_cm-1": 954, "symmetry": "A′", "area_percent_of_strongest": 19, "kinetic_energy_and_motion": "O 100%; stretches B–O symmetrically"}, {"frequency_cm-1": 1225, "symmetry": "A′", "area_percent_of_strongest": 6, "kinetic_energy_and_motion": "B 73%, O 27%; stretches B–O antisymmetrically"}, {"frequency_cm-1": 1228, "symmetry": "A″", "area_percent_of_strongest": 2, "kinetic_energy_and_motion": "B 75%, O 25%; stretches B–O antisymmetrically"}, {"frequency_cm-1": 1237, "symmetry": "A′", "area_percent_of_strongest": 3, "kinetic_energy_and_motion": "B 74%, O 26%; stretches B–O antisymmetrically"}, {"frequency_cm-1": 1278, "symmetry": "A″", "area_percent_of_strongest": 3, "kinetic_energy_and_motion": "B 74%, O 26%; stretches B–O antisymmetrically"}, {"frequency_cm-1": 1329, "symmetry": "A′", "area_percent_of_strongest": 4, "kinetic_energy_and_motion": "B 71%, O 29%; stretches B–O antisymmetrically"}, {"frequency_cm-1": 1338, "symmetry": "A″", "area_percent_of_strongest": 3, "kinetic_energy_and_motion": "B 70%, O 30%; stretches B–O antisymmetrically"}], "optical_modes_by_where_symmetry_allows_them": {"Raman and infrared": "27A′ + 24A″"}, "mean_electronic_permittivity": 3.42}, "ground_state": {"method": "r²SCAN", "program": "dft", "energy_above_hull_meV_per_atom": 1, "magnetic_order": "none"}, "notes_on_the_results": {"notes": ["Its lines under 50 cm⁻¹ aren't counted among the strongest, in the shares or in the efficiencies. They lie close to the laser's own line, and their areas go nearly as the inverse square of an unsure frequency. As calculated, and in percent of the strongest line above 50 cm⁻¹, the area is 17 at 49 cm⁻¹.", "A spectrum might not resolve the strongest and the line at 149.9 cm⁻¹. As one line, they would have an efficiency of 50.3 × 10⁻⁹ per cm and steradian, but only vibrations that symmetry makes equal count as one line here.", "In the vibration at 151 cm⁻¹, with the largest move of an atom taken as 0.1 Å, the first-order changes of length include −0.05 to +0.07 Å for Cd–O (2.20 to 2.52 Å long, and changing most at 2.52) and −0.12 to +0.04 Å for Cd–F (2.30 to 2.43 Å long, and changing most at 2.43).", "For the three strongest lines above 50 cm⁻¹, the sites with at least 15% of the kinetic energy are: Cd2 (38%) and Cd1 (26%) in the A′ line at 151 cm⁻¹; O3 (41%) and Cd3 (19%) in the A′ line at 197 cm⁻¹; O1 (31%) and Cd3 (30%) in the A″ line at 150 cm⁻¹. An element's sites are numbered in the structure's order.", "With a least direct gap of only 2.33 eV in r²SCAN, the Raman strengths are rough, and in our test a gap of 1.2 eV gave ZnO the wrong strongest line. They grow fast as a gap narrows, so any error in the gap shows in them, and a laser of 2.33 eV that is near the real gap, or above it, gives other strengths, by resonance.", "Polar modes are given at their transverse frequencies, with only the Raman area that is scattered within about 15 cm⁻¹ of those. Their longitudinal and oblique waves scatter at other frequencies, up to 1350 cm⁻¹, and are left out of the lines, the total and the shares."]}, "run_times": {"this_property": ["r²SCAN DFPT Γ-point phonons, permittivity and Born charges with their ground state (18 atoms, 81 k-points, further k-points of its own for the field's response): 60 s on 16 vCPUs (AMD EPYC).", "r²SCAN DFPT Raman tensors and χ⁽²⁾ with their ground state (18 atoms, 63 k-points, further k-points of its own for the field's response): 4.7 min on 16 vCPUs (Intel Xeon).", "Together these used 91 vCPU-minutes."]}}